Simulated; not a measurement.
{"formula": "Nb2Rh6B", "space_group": "Fm-3m", "property": "electric field gradients and quadrupole couplings", "method": {"name": "r²SCAN", "program": "dft", "known_error": "In our tests on 74 crystals, 83 quadrupole couplings of various elements lay typically 10% from the measured ones, and within 25% four times in five, though small ones can be far off."}, "notes": ["The gradients are for atoms at rest. Vzz is the tensor's principal value of largest size."], "structure": {"cell": {"a": 7.913}, "sites": [["Nb", "8c", 0.25, 0.25, 0.25], ["Rh", "24e", 0.2575, 0, 0], ["B", "4a", 0, 0, 0]], "relaxed_in": "r²SCAN", "starting_structure": "a calculated one from the Open Quantum Materials Database"}, "values": {"sites": {"Nb": {"Vzz_1e21_V_per_m2": 0.0}, "Rh": {"Vzz_1e21_V_per_m2": -2.17, "asymmetry": 0.0, "Vzz_axis": "along ⟨100⟩ (towards a neighbouring B)"}, "B": {"Vzz_1e21_V_per_m2": 0.0}}}, "ground_state": {"method": "r²SCAN", "program": "dft", "energy_above_hull_meV_per_atom": 8, "magnetic_order": "none"}, "notes_on_the_results": {"notes": ["Among the atoms of Rh, Vzz lies along 3 different directions.", "By Löwdin's projections, Rh's d orbitals hold 8.24 electrons, and dxy + dx²−y² − (dxz + dyz)/2 − dz² is +0.13, with z along the axis of Vzz. These counts move charge from anions to cations, so they compare only between sites with like neighbours, and to about 0.03 electron. A positive imbalance makes Vzz more positive, but uneven p orbitals, which aren't counted, often outweigh it."]}, "run_times": {"this_property": ["r²SCAN single point with electric field gradients, 2 runs (9 atoms): 13 s (12×12×12 k-mesh) and 21 s (15×15×15 k-mesh) on 4 vCPUs (AMD EPYC).", "r²SCAN single point (9 atoms, 9×9×9 k-mesh): 8 s on 4 vCPUs (AMD EPYC).", "Together these used 2.8 vCPU-minutes."]}}